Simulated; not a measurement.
{"formula": "C7H17CoF3N5O6S", "space_group": "P2_1", "property": "orbital make-up of the electronic states", "method": {"name": "r²SCAN+rVV10, with Löwdin's projections of the states", "program": "our DFT code", "known_error": "In our tests on 61 crystals, our DFT code and VASP agreed within 0.05 eV on a centre and 1 point on a share nine times in ten, but another choice of orbitals often changes a share by 10 to 60% of itself, and typically moves a centre by 0.1 eV, or by 0.3 for an early metal's d and 0.7 for a metal's p."}, "notes": ["Our DFT code projects the states on free atoms' orbitals, made orthogonal by Löwdin's method, and our own script averages over energy, so counts and shares are approximate.", "A shell's centre is the mean energy of the middle 80% of its filled states, over all its element's atoms, and its marks are the means around their 10% and 90% points. Its count includes its share of the bonds, so a formally empty shell has one too.", "Energies are from the valence-band top, and states are counted down to −12 eV. A shell may have gaps between its marks, so its centre is a mean and needn't be a level. Weight in a distant band can pull a mark far out, and the centre too.", "The shares of the highest filled and the lowest empty state are means over any states that are degenerate with them. Those within 0.3 eV can differ, since a flatter band nearby can outweigh that state.", "The rest of the states lies in shells that aren't named, such as most elements' outer s, or in no orbital, as between the atoms. Most metals' empty p shells aren't projected on, so their neighbours' counts and shares take in part of that weight.", "The remaining notes are on the crystal's structure and ground state.", "In a crystal of molecules, the gap in r²SCAN+rVV10 was typically 35 to 45% narrower than by G₀W₀ in our tests."], "caution": "Some of these results are doubtful; see the notes after them.", "structure": {"cell": {"a": 6.544, "b": 11.623, "c": 9.093, "beta": 96.69}, "sites": [["Co", "2a", 0.1751, 0.0003, 0.036], ["C", "2a", 0.0332, 0.1583, 0.23], ["C", "2a", 0.0884, 0.5157, 0.2312], ["C", "2a", 0.0844, 0.0534, 0.3246], ["C", "2a", 0.0891, 0.0947, 0.7495], ["C", "2a", 0.3564, 0.7927, 0.0235], ["C", "2a", 0.4516, 0.3152, 0.531], ["C", "2a", 0.4737, 0.3732, 0.9087], ["O", "2a", 0.1825, 0.8411, 0.983], ["O", "2a", 0.2139, 0.8467, 0.5864], ["O", "2a", 0.2924, 0.3373, 0.8807], ["O", "2a", 0.3888, 0.6883, 0.0143], ["O", "2a", 0.4173, 0.6721, 0.656], ["O", "2a", 0.4621, 0.3599, 0.25], ["N", "2a", 0.0773, 0.9535, 0.2228], ["N", "2a", 0.1036, 0.5084, 0.0698], ["N", "2a", 0.1677, 0.1562, 0.1097], ["N", "2a", 0.2665, 0.0536, 0.8515], ["N", "2a", 0.4521, 0.9755, 0.1149], ["H", "2a", 0.0245, 0.5427, 0.5941], ["H", "2a", 0.0696, 0.4208, 0.7995], ["H", "2a", 0.0566, 0.1831, 0.7801], ["H", "2a", 0.0564, 0.4299, 0.2709], ["H", "2a", 0.052, 0.2376, 0.2936], ["H", "2a", 0.1258, 0.6552, 0.8207], ["H", "2a", 0.1198, 0.2168, 0.0319], ["H", "2a", 0.1249, 0.095, 0.6354], ["H", "2a", 0.1658, 0.8889, 0.2712], ["H", "2a", 0.1895, 0.5765, 0.0391], ["H", "2a", 0.1821, 0.4359, 0.0468], ["H", "2a", 0.2326, 0.5458, 0.2915], ["H", "2a", 0.24, 0.0594, 0.382], ["H", "2a", 0.3135, 0.1804, 0.1503], ["H", "2a", 0.3381, 0.9866, 0.8056], ["H", "2a", 0.3739, 0.1172, 0.8757], ["H", "2a", 0.4495, 0.5352, 0.835], ["S", "2a", 0.413, 0.7959, 0.6341], ["F", "2a", 0.2615, 0.2716, 0.5138], ["F", "2a", 0.4416, 0.761, 0.3532], ["F", "2a", 0.438, 0.4266, 0.5645]], "relaxed_in": "r²SCAN+rVV10", "starting_structure": "a measured one from the Crystallography Open Database"}, "values": {"filled_shells": {"Co 3d": {"electrons_per_atom": 7.4, "centre_eV": -1.03, "lower_mark_eV": -4.4, "upper_mark_eV": 0.0}, "C 2p": {"electrons_per_atom": 2.4, "centre_eV": -5.86, "lower_mark_eV": -10.1, "upper_mark_eV": -2.8}, "O 2p": {"electrons_per_atom": 4.8, "centre_eV": -3.61, "lower_mark_eV": -7.4, "upper_mark_eV": -1.2}, "N 2p": {"electrons_per_atom": 4.0, "centre_eV": -5.55, "lower_mark_eV": -8.8, "upper_mark_eV": -2.0}, "H 1s": {"electrons_per_atom": 0.6, "centre_eV": -6.11, "lower_mark_eV": -10.0, "upper_mark_eV": -2.9}, "S 3p": {"electrons_per_atom": 1.4, "centre_eV": -6.77, "lower_mark_eV": -10.6, "upper_mark_eV": -5.1}, "F 2p": {"electrons_per_atom": 5.1, "centre_eV": -6.69, "lower_mark_eV": -10.1, "upper_mark_eV": -4.8}}, "shares_within_0.3_eV_of_the_valence_band_top_percent": {"Co 3d": 69, "O 2p": 15, "N 2p": 10, "C 2p": 3, "H 1s": 1, "the rest": 1}, "shares_within_0.3_eV_of_the_conduction_band_bottom_percent": {"Co 3d": 57, "N 2p": 22, "O 2p": 7, "C 2p": 4, "H 1s": 1, "the rest": 8}, "shares_of_the_highest_filled_state_percent": {"Co 3d": 63, "N 2p": 17, "O 2p": 14, "C 2p": 3, "H 1s": 1, "the rest": 1}, "shares_of_the_lowest_empty_state_percent": {"Co 3d": 60, "N 2p": 19, "O 2p": 8, "C 2p": 3, "H 1s": 2, "the rest": 8}}, "ground_state": {"method": "r²SCAN+rVV10", "program": "our DFT code", "energy_above_hull_meV_per_atom": 179, "magnetic_order": "none"}, "notes_on_the_results": {"notes": ["What a shell has below the lowest energy that is counted, as in the 2s bands of N, O and F, is left out, so its count can be short. That limit may run through a band here, so the marks and centres of C 2p, S 3p and F 2p may depend on it."]}, "run_times": {"this_property": ["Our DFT code, r²SCAN+rVV10 single point with density of states (80 atoms, 36 k-points, 270-point k-mesh for the density of states): 11 min on 16 vCPUs (Intel Xeon)."]}}